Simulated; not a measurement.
{"formula": "Ba4AgAuO6", "space_group": "Cmcm", "property": "point defect", "of": {"defect": "La on Ba's site", "site": ["Ba", "8g", 0.1457, 0.9338, 0.25]}, "method": {"name": "HSE06 supercell at one k-point, with the atoms held where r²SCAN left them after a search in PBEsol, and corrected for its size", "program": "VASP 6.6.1, with our DFT code for the band gap and the permittivities, and pydefect 0.10.1 for the correction"}, "notes": ["Charges from +1 to −1 were calculated, in a supercell of 72 atoms whose images lie 10.9 Å apart. There, at one mean-value k-point, away from Γ, VASP relaxed twelve defect structures with PBEsol, and then, with r²SCAN, the best at each charge that the defect held. A relaxation stops, often at its first step in the second functional, once it is predicted to gain under 4 meV more in the first or 8 meV in the second, and that gain is counted. One that runs out of steps may have up to 50 meV left. The size correction (after Kumagai and Oba) uses a static permittivity of 12 to 20 by axis. Of two sites it is on the one that is lowest at a charge of +1, by 0.11 eV in PBEsol. Its other charges were started only there, and on another site its levels may differ.", "Where La has a partly filled d or f shell, its levels are less sure, since its structures and spins come from semilocal functionals, and a hybrid too can misplace such a shell.", "This La has its usual valence at a charge of +1, so at −1 the last electrons may be trapped on the host's atoms beside it. Only the nearest neighbours are listed, so longer bonds may be left out.", "The remaining notes are on the crystal's structure and ground state.", "r²SCAN puts Cu's and Ag's filled d levels too high, so such a compound's gap is typically 0.8 to 1.5 eV too narrow, and can close."], "caution": "Some of these results are doubtful; see the notes after them.", "structure": {"cell": {"a": 13.258, "b": 5.807, "c": 11.431}, "sites": [["Ag", "4c", 0, 0.4052, 0.25], ["Ba", "8e", 0.3536, 0, 0], ["Ba", "8g", 0.1457, 0.9338, 0.25], ["Au", "4a", 0, 0, 0], ["O", "8e", 0.1538, 0, 0], ["O", "8f", 0, 0.27, 0.6089], ["O", "8g", 0.1598, 0.4022, 0.25]], "relaxed_in": "r²SCAN", "starting_structure": "a measured one from the Crystallography Open Database"}, "values": {"host_band_gap_eV": 3.06, "stable_charges": [1, -1], "transition_levels": [{"charges": "+1/-1", "above_valence_band_eV": 2.07, "below_conduction_band_eV": 0.99}]}, "ground_state": {"method": "r²SCAN", "program": "our DFT code", "energy_above_hull_meV_per_atom": 0, "magnetic_order": "none"}, "notes_on_the_results": {"notes": ["VASP then ran HSE06 on four of the defect's structures and on the perfect cell, with the atoms held. Those are the states that were stable in r²SCAN or might become so, with any other spin that lay lowest in PBEsol but that neither of the two could hold, and the hybrid hasn't tested any other charge. The valence-band top is the perfect cell's highest level, moved by r²SCAN's step from its k-point to the true top, and the gap of 3.1 eV is HSE06's by our DFT code. These values leave out spin–orbit coupling, which hardly changes the ground state's gap.", "As the Fermi level rises through the gap, the defect's charge goes from +1 to −1. (+1/−1) lies 2.07 eV above the valence-band top and 0.99 eV below the conduction-band bottom. It takes more than one electron at once (negative U), and there the charge 0 lies 0.12 eV higher.", "Counting from the valence-band top, the study from r²SCAN's energies, in the same gap, has (+1/0) at 2.02 eV; (0/−1) unsettled at 2.30 eV. That study's energy at a charge of 0 isn't plain r²SCAN's, whose self-interaction tends to spread a carrier. The trapped electron's energy is taken from its orbital, as calculated in the same structure without that carrier. Not all of that study's levels are settled.", "At a charge of +1, it has 7 O at 2.36 to 2.93 Å, where Ba had 7 O at 2.58 to 3.09 Å. At a charge of −1, it has 7 O at 2.24 to 3.00 Å, where Ba had 7 O at 2.58 to 3.09 Å, and one O atom has moved 0.8 Å towards the defect's site.", "With self-interaction taken out, the study in r²SCAN traps an electron 1.04 eV from the conduction-band bottom, at a charge of 0. Methods can differ by half an eV or more on such a carrier, even on one structure.", "HSE06 often makes so wide a gap too narrow, by a few tenths of an eV or, in the widest, by over 2 eV, so levels may lie further from one edge or both than is given, and one just inside the true gap may be missed."], "on_the_method": {"known_error": "Twenty donors' levels were 0.13 eV from measured ones on average, but the eight deeper than 0.1 eV were 0.3 off and the worst 1.2."}}, "run_times": {"this_property": ["Our DFT code, r²SCAN single point (24 atoms, 24 k-points): 23 s on 4 vCPUs (AMD EPYC).", "Our DFT code, HSE06 single point with band energies (24 atoms, 24 k-points, bands at 5 k-points): 4.9 min on 16 vCPUs (AMD EPYC).", "Our DFT code, r²SCAN single point with band energies (24 atoms, 75 k-points, bands at 4 k-points): 11 s on 16 vCPUs (AMD EPYC).", "Our DFT code, r²SCAN DFPT Γ-point phonons, permittivity and Born charges with their ground state (24 atoms, 40 k-points, further k-points of its own for the field's response): 8.4 min on 16 vCPUs (Intel Xeon).", "pydefect, finite-size charge corrections, 17 runs: 2 to 4 s each on 4 vCPUs (AMD EPYC), summing to 44 s.", "Its runs, timed or not, include those on the perfect crystal, and the semilocal search for the defect's structures."]}}